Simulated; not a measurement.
{"formula": "AuAl", "space_group": "P2_1/m", "property": "plasma frequency and Fermi velocity", "method": {"name": "r²SCAN", "program": "The DFT code and BoltzTraP2 26.3.1", "known_error": "In our tests on 28 metals, its plasma frequencies missed the measured ones by 13% in the median and were mostly too high, most of all in the magnets Fe and FeSn, at 1.7 and 2.6 times the measured."}, "notes": ["BoltzTraP2 interpolated the bands from 1098 irreducible k-points. The sums over the Fermi surface are at 300 K, without spin–orbit coupling. The plasma frequency is Drude's, unscreened. All electrons are taken to have one mean free path λ, which isn't calculated. Correlations that make electrons heavier are left out."], "structure": {"cell": {"a": 6.339, "b": 3.378, "c": 6.403, "beta": 92.9}, "sites": [["Au", "2e", 0.1879, 0.25, 0.5068], ["Au", "2e", 0.3084, 0.25, 0.9769], ["Al", "2e", 0.5475, 0.25, 0.3212], ["Al", "2e", 0.9193, 0.25, 0.8196]], "relaxed_in": "r²SCAN", "starting_structure": "a calculated one from the Materials Project"}, "values": {"plasma_frequency_eV": 6.28, "rms_fermi_velocity_1e5_m_per_s": 11.1, "resistivity_times_mean_free_path_1e-16_ohm_m2": 14.4, "lowest_plasma_frequency_eV": 5.18, "highest_plasma_frequency_eV": 7.51, "resistivity_times_mean_free_path_along_best_axis_1e-16_ohm_m2": 10.7, "resistivity_times_mean_free_path_along_worst_axis_1e-16_ohm_m2": 19.6}, "ground_state": {"method": "r²SCAN", "program": "dft", "energy_above_hull_meV_per_atom": 0, "magnetic_order": "none"}, "notes_on_the_results": {"notes": ["The plasma frequency is 7.51 eV at 2° from c, 5.92 along b and 5.18 at 2° from the normal to the bc plane, with a root mean square of 6.28.", "The resistivity times λ is 10.7 × 10⁻¹⁶ Ω m² at 3° from c, 15.7 along b and 19.6 at 3° from the normal to the bc plane, with a harmonic mean of 14.4."]}, "run_times": {"this_property": ["r²SCAN single point with band energies, 5 runs (8 atoms, 324 k-points): from 9 s (bands at 320 k-points) to 29 s (bands at 1,098 k-points) on 16 vCPUs, summing to 82 s.", "BoltzTraP2, band interpolation and Boltzmann transport, 3 runs (8 atoms, 5 bands): from 16 s (150 irreducible k-points) to 22 s (1,098 irreducible k-points) on 4 vCPUs (AMD EPYC), summing to 54 s.", "Together these used 25 vCPU-minutes."]}}